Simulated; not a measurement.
{"formula": "K2Hg(CN)4", "space_group": "Fd-3m", "property": "the elastic constants, and the bulk, shear and Young's moduli", "method": {"name": "small strains, starting from the crystal as relaxed in rev-vdW-DF2", "program": "VASP 6.6.1", "run_in": "rev-vdW-DF2", "as_run": ["VASP strained the relaxed crystal, in rev-vdW-DF2."], "in_general": "The cell is strained slightly along each independent direction, its atoms are relaxed, and the elastic constants are read from the stresses, in the ground state's own method and magnetic order. The moduli are Hill's means for a dense polycrystal at 0 K. They say how a perfect crystal gives at first, and nothing of when it yields or breaks. Our DFT code, VASP or ABINIT gives the forces and stresses, and our own scripts fit the constants to them. Outside our DFT code they also relax the atoms, and they correct VASP's stress for its cutoff."}, "notes": ["VASP strained the relaxed crystal, in rev-vdW-DF2."], "structure": {"origin_choice": 2, "cell": {"a": 12.805}, "sites": [["K", "16c", 0, 0, 0], ["Hg", "8b", 0.375, 0.375, 0.375], ["C", "32e", 0.2762, 0.2762, 0.2762], ["N", "32e", 0.2235, 0.2235, 0.2235]], "relaxed_in": "rev-vdW-DF2", "starting_structure": "a calculated one from the Materials Project"}, "values": {"bulk_modulus_in_GPa": 17, "shear_modulus_in_GPa": 2, "Young's_modulus_in_GPa": 6}, "notes_on_the_results": {"notes": ["Elastic constants in GPa (atoms relaxed under strains of about 1%): C₁₁ = 21.9, C₁₂ = 15.0, C₄₄ = 1.7.", "A polycrystal, by Hill's mean: bulk modulus 17.3 GPa, shear modulus 2.3 GPa, Young's modulus 6.5 GPa, Poisson's ratio 0.44."]}, "run_times": {"this_calculation": ["The learned potential PET-OMat, finite-difference Hessian to precondition DFT's relaxation, 3 runs (22 atoms): 8 to 13 s each on 4 vCPUs (Intel Xeon), summing to 32 s.", "VASP, rev-vdW-DF2 relaxation in a fixed cell for the elastic constants, 3 runs (22 atoms, 4×4×4 k-mesh): from 1.7 min (1 step) to 15 min (7 steps) on 32 vCPUs (Intel Xeon), summing to 30 min.", "Together these used 16 vCPU-hours."]}}